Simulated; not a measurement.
{"material": "amorphous SiO₂/largely crystalline HfO₂ with an oxide layer of 50% Ba and 50% Rb", "family": "dipole layers between amorphous silica and largely crystalline hafnia", "design": {"dopant": "Ba", "codopant": "Rb", "share": 50}, "added_cations_1e14_per_cm2": {"Ba": 3.63, "Rb": 3.63}, "method": "Learned potentials made this structure. NEP89 quenched the two films, and PET-MAD relaxed them, and then, with every mass set to 25 u, melted the middle of the stack at 5000 K, held it at 3200 K for 4.5 ps, cooled it to 1400 K in 9 ps and then to 100 K, and relaxed it. r²SCAN at 500 eV (PAW, Γ point, dipole correction) then relaxed it for up to 12 steps, towards 0.12 eV/Å. Atoms tagged 0 stayed where the potentials put them, and those tagged 2 moved as one body. The undoped stacks' and crystalline oxides' values were calculated beforehand in the DFT code, with the same PAW files. A threshold shift is the vacuum step of a blank, which is the same stack with a layer of HfO₂, less this stack's.", "check_against_measurements": "This method missed its check: for six elements, differences between mean shifts were 0.32 V off, where 0.25 was allowed and predicting no change gives 0.44. That supports a large change's direction, and not its size. The other quantities are unchecked. No measured shift was compared for Ba. No measured shift was compared for Rb.", "limits": "There is no silicon channel, gate metal or fixed charge, and the layer was put at the interface by hand. The potentials have no explicit long-range electrostatics. PET-MAD's energies favour large dipoles more than r²SCAN's do, so it probably exaggerates differences between layers. The slab's free faces can set its gap. The melt's height is fixed by an assumed volume for each oxide, which the added thickness mostly repeats.", "note": "This is one small glass. Its step scatters from glass to glass by 0.6 to 1.2 V, depending on the layer, so only the mean of many is a prediction. A state's shares are as the DFT code divides it among the atoms, and another division would give other shares.", "zero_of_the_shifts": "The blank only adds HfO₂ to HfO₂, which should shift nothing, yet its vacuum step lies 0.26 ± 0.05 V from that of the stack with no layer, for an unknown cause. So the zero of these shifts is unsure by about that much, and those from the blank were mostly more negative than the measured ones.", "threshold_shift_of_all_cells_V": {"mean": -1.64, "standard_error": 0.106, "cells": 126, "mean_from_the_stack_with_no_layer": -1.378}, "r2SCAN": {"vacuum_step_hafnia_less_silica_eV": 0.314, "slab_gap_eV": 3.261, "highest_filled_state_shares": {"O": 0.9, "Si": 0.0, "Hf": 0.03, "Rb": 0.01, "Ba": 0.05}, "lowest_empty_state_shares": {"O": 0.58, "Si": 0.1, "Hf": 0.01, "Rb": 0.16, "Ba": 0.15}, "threshold_shift_V": -1.543, "largest_force_left_eV_per_angstrom": 0.76, "dopants": {"Ba": {"effective_coordination_number": 3.99, "oxygen_bond_angstrom": 2.533, "share_of_its_oxygens_on_Si": 0.47, "share_of_its_oxygens_on_Hf": 0.53}, "Rb": {"effective_coordination_number": 5.42, "oxygen_bond_angstrom": 2.829, "share_of_its_oxygens_on_Si": 0.55, "share_of_its_oxygens_on_Hf": 0.45}}, "Si_O_Si_bridges": 46, "oxygens_on_one_Si": 5, "O_O_bonds": 0}, "structure_from_the_learned_potentials": {"cell_angstrom": [10.5, 10.5, 30.0], "elements": "O Si O O Si Si O O O O O Si O Si O Si O O Si O O O O Si Si O Si O Si O Si O O O Si Si O O Si O O O Si O Si O Si Si Si O O O Si Si O O O Si O O O O O O O Si O O O O O O O O O Hf Hf O O O O O O O O Hf O O O O O O O Hf O O O O O O Hf Hf O O O O Hf O Hf Hf O O O Hf Hf O O O O Hf O O O Hf O Hf O O O Hf Hf Hf O Hf O Hf O Hf Hf Hf Hf O O Hf O O Rb Ba Ba O Rb O Rb Rb Ba O O Ba", "tags": "10000011001001100010110110111100101010111001000100110000111000100000101021221112222212211222121221111221111112211112122111212222222222111122111111111111111111", "positions_angstrom": [[8.393, 9.446, 9.867], [5.124, 1.172, 6.469], [5.323, 3.706, 8.807], [8.865, 1.651, 6.172], [7.66, 2.62, 6.691], [10.136, 1.412, 7.142], [8.023, 1.286, 12.658], [3.819, 0.552, 10.628], [8.237, 4.099, 6.438], [4.528, 6.225, 8.813], [10.396, 7.923, 12.856], [8.641, 9.618, 8.299], [7.549, 8.554, 5.447], [3.748, 1.222, 12.11], [3.2, 2.746, 12.129], [0.167, 6.698, 8.833], [8.772, 8.165, 7.597], [3.753, 8.69, 9.274], [2.847, 10.03, 9.702], [9.89, 0.076, 8.02], [9.68, 4.054, 10.371], [5.284, 1.301, 12.77], [0.75, 8.021, 8.037], [9.536, 7.106, 11.842], [1.618, 0.314, 14.227], [2.434, 0.303, 8.333], [7.281, 8.737, 10.789], [7.992, 7.65, 11.715], [2.302, 3.694, 11.146], [3.366, 4.554, 10.27], [5.025, 7.752, 8.858], [9.002, 6.321, 5.629], [6.388, 1.882, 10.527], [10.246, 2.674, 8.171], [9.674, 1.57, 12.438], [6.013, 2.256, 9.004], [1.71, 9.323, 14.792], [3.163, 4.462, 7.41], [10.374, 2.782, 9.841], [1.378, 4.642, 12.106], [6.524, 9.893, 11.598], [3.552, 1.296, 6.089], [1.809, 5.321, 7.108], [1.676, 9.508, 10.592], [9.44, 5.14, 6.657], [1.423, 5.681, 8.66], [2.34, 0.419, 6.723], [10.437, 4.594, 12.958], [8.935, 7.883, 5.988], [7.305, 10.165, 7.574], [0.173, 0.669, 13.382], [9.832, 3.062, 13.106], [4.047, 4.688, 8.802], [1.264, 8.144, 6.488], [5.156, 1.198, 8.107], [0.493, 4.634, 6.387], [6.207, 7.873, 9.943], [6.621, 0.983, 11.877], [9.919, 1.49, 10.84], [9.471, 5.82, 8.134], [0.996, 1.225, 6.317], [10.416, 8.448, 5.584], [9.277, 5.588, 12.374], [2.024, 6.709, 6.241], [6.22, 2.295, 5.979], [6.49, 9.203, 6.526], [7.465, 2.416, 8.295], [5.609, 8.139, 7.382], [10.22, 7.059, 10.331], [2.268, 9.375, 6.2], [1.507, 2.77, 10.11], [5.518, 10.246, 5.792], [4.434, 5.05, 24.503], [1.919, 5.008, 17.097], [6.919, 10.298, 22.735], [8.394, 3.299, 24.122], [9.356, 6.756, 20.299], [5.537, 8.516, 20.825], [0.341, 10.304, 18.94], [1.669, 3.295, 22.736], [4.437, 8.547, 24.499], [6.916, 3.3, 22.739], [9.641, 3.307, 22.535], [4.437, 1.548, 24.5], [2.996, 5.053, 20.516], [5.804, 5.05, 23.03], [4.394, 10.301, 22.542], [5.43, 3.34, 18.947], [0.287, 1.59, 20.912], [1.669, 6.795, 22.738], [1.994, 1.543, 24.55], [9.689, 1.551, 24.488], [5.746, 10.335, 18.966], [0.556, 5.046, 23.021], [6.405, 1.604, 16.95], [7.248, 8.55, 24.55], [1.994, 5.043, 24.551], [0.232, 5.042, 20.77], [3.004, 8.618, 20.795], [5.546, 1.58, 20.85], [1.643, 1.509, 19.386], [0.559, 8.545, 23.019], [4.39, 6.801, 22.544], [5.51, 5.052, 20.875], [8.32, 8.776, 20.079], [2.852, 0.295, 13.072], [6.656, 1.75, 18.928], [2.79, 3.08, 18.864], [6.645, 8.329, 18.857], [0.559, 1.545, 23.018], [7.25, 1.548, 24.549], [8.037, 3.363, 18.582], [6.377, 4.957, 16.955], [9.507, 10.304, 20.464], [4.123, 3.311, 20.466], [1.994, 8.547, 24.55], [2.892, 10.296, 18.803], [6.918, 6.798, 22.74], [1.672, 10.296, 22.733], [1.597, 5.139, 18.992], [6.272, 8.592, 16.987], [5.409, 6.722, 18.919], [9.687, 5.051, 24.495], [9.394, 3.338, 20.277], [9.689, 8.547, 24.49], [8.395, 6.797, 24.123], [4.389, 3.304, 22.544], [9.642, 6.8, 22.534], [7.247, 5.048, 24.553], [3.14, 3.294, 24.128], [8.395, 10.297, 24.12], [5.806, 1.548, 23.028], [9.645, 10.299, 22.534], [3.141, 10.295, 24.126], [0.277, 8.534, 20.918], [6.748, 5.053, 18.94], [3.016, 1.471, 20.816], [4.138, 6.789, 20.467], [3.141, 6.795, 24.128], [5.807, 8.549, 23.028], [4.298, 10.293, 20.443], [8.244, 5.008, 20.515], [0.29, 6.9, 18.888], [1.612, 8.582, 19.375], [2.008, 1.453, 15.302], [8.323, 1.385, 20.119], [4.2, 6.66, 16.521], [0.561, 3.269, 16.103], [4.66, 10.313, 16.473], [7.989, 6.726, 18.728], [10.156, 7.568, 15.62], [0.297, 3.208, 18.832], [7.436, 5.16, 10.118], [4.045, 3.332, 16.464], [2.228, 8.07, 12.395], [0.202, 5.042, 14.467], [2.779, 6.994, 18.867], [7.576, 3.418, 15.755]]}, "structure_after_r2SCAN": {"cell_angstrom": [10.5, 10.5, 30.0], "elements": "O Si O O Si Si O O O O O Si O Si O Si O O Si O O O O Si Si O Si O Si O Si O O O Si Si O O Si O O O Si O Si O Si Si Si O O O Si Si O O O Si O O O O O O O Si O O O O O O O O O Hf Hf O O O O O O O O Hf O O O O O O O Hf O O O O O O Hf Hf O O O O Hf O Hf Hf O O O Hf Hf O O O O Hf O O O Hf O Hf O O O Hf Hf Hf O Hf O Hf O Hf Hf Hf Hf O O Hf O O Rb Ba Ba O Rb O Rb Rb Ba O O Ba", "tags": "10000011001001100010110110111100101010111001000100110000111000100000101021221112222212211222121221111221111112211112122111212222222222111122111111111111111111", "positions_angstrom": [[8.353, 9.481, 9.862], [5.124, 1.172, 6.469], [5.323, 3.706, 8.807], [8.865, 1.651, 6.172], [7.66, 2.62, 6.691], [10.136, 1.412, 7.142], [8.038, 0.956, 12.491], [3.807, 0.595, 10.556], [8.237, 4.099, 6.438], [4.528, 6.225, 8.813], [10.317, 7.837, 12.818], [8.641, 9.618, 8.299], [7.549, 8.554, 5.447], [3.743, 1.182, 12.062], [3.2, 2.712, 12.132], [0.167, 6.698, 8.833], [8.772, 8.165, 7.597], [3.753, 8.69, 9.274], [2.834, 10.015, 9.71], [9.89, 0.076, 8.02], [9.934, 3.978, 10.537], [5.277, 1.289, 12.738], [0.75, 8.021, 8.037], [9.399, 7.129, 11.787], [1.643, 0.297, 14.115], [2.434, 0.303, 8.333], [7.207, 8.765, 10.735], [7.911, 7.826, 11.798], [2.323, 3.637, 11.115], [3.373, 4.521, 10.256], [5.025, 7.752, 8.858], [9.002, 6.321, 5.629], [6.397, 1.917, 10.525], [10.246, 2.674, 8.171], [9.636, 1.398, 12.294], [6.013, 2.256, 9.004], [1.615, 9.317, 14.693], [3.163, 4.462, 7.41], [10.487, 2.665, 9.827], [1.327, 4.567, 11.993], [6.256, 9.876, 11.392], [3.552, 1.296, 6.089], [1.809, 5.321, 7.108], [1.687, 9.469, 10.61], [9.44, 5.14, 6.657], [1.423, 5.681, 8.66], [2.34, 0.419, 6.723], [10.141, 4.464, 12.387], [8.935, 7.883, 5.988], [7.305, 10.165, 7.574], [0.229, 0.636, 13.221], [9.612, 2.942, 12.807], [4.047, 4.688, 8.802], [1.264, 8.144, 6.488], [5.156, 1.198, 8.107], [0.493, 4.634, 6.387], [6.259, 7.776, 9.878], [6.568, 0.915, 11.81], [9.902, 1.376, 10.678], [9.471, 5.82, 8.134], [0.996, 1.225, 6.317], [10.416, 8.448, 5.584], [8.938, 5.596, 12.043], [2.024, 6.709, 6.241], [6.22, 2.295, 5.979], [6.49, 9.203, 6.526], [7.465, 2.416, 8.295], [5.609, 8.139, 7.382], [10.117, 7.099, 10.276], [2.268, 9.375, 6.2], [1.604, 2.648, 10.056], [5.518, 10.246, 5.792], [4.55, 5.858, 23.668], [2.116, 5.788, 16.244], [7.034, 11.107, 21.9], [8.509, 4.107, 23.287], [9.512, 7.577, 19.506], [5.666, 9.316, 20.0], [0.498, 11.114, 18.105], [1.784, 4.104, 21.902], [4.552, 9.356, 23.665], [7.032, 4.108, 21.905], [9.757, 4.116, 21.7], [4.552, 2.357, 23.665], [3.133, 5.808, 19.59], [5.92, 5.858, 22.195], [4.51, 11.109, 21.708], [5.628, 4.168, 18.129], [0.428, 2.397, 20.083], [1.785, 7.604, 21.904], [2.11, 2.352, 23.715], [9.804, 2.359, 23.654], [5.909, 11.143, 18.165], [0.671, 5.854, 22.187], [6.662, 2.421, 16.17], [7.364, 9.358, 23.716], [2.109, 5.852, 23.717], [0.378, 5.886, 19.953], [3.135, 9.405, 19.962], [5.683, 2.393, 20.012], [1.834, 2.275, 18.578], [0.674, 9.353, 22.184], [4.506, 7.609, 21.709], [5.624, 5.866, 20.052], [8.47, 9.605, 19.263], [2.911, 0.164, 12.976], [6.84, 2.559, 18.139], [3.054, 3.705, 17.918], [6.809, 9.148, 18.068], [0.675, 2.353, 22.184], [7.365, 2.356, 23.715], [8.226, 4.19, 17.809], [6.626, 5.84, 16.164], [9.678, 11.115, 19.634], [4.271, 4.087, 19.608], [2.11, 9.355, 23.715], [3.067, 11.078, 18.013], [7.034, 7.607, 21.905], [1.787, 11.105, 21.898], [1.71, 5.996, 18.116], [6.516, 9.4, 16.189], [5.564, 7.544, 18.097], [9.803, 5.86, 23.661], [9.568, 4.163, 19.47], [9.805, 9.356, 23.656], [8.51, 7.605, 23.288], [4.505, 4.112, 21.71], [9.757, 7.608, 21.699], [7.363, 5.857, 23.718], [3.255, 4.103, 23.294], [8.511, 11.106, 23.285], [5.922, 2.356, 22.193], [9.76, 11.108, 21.699], [3.257, 11.103, 23.291], [0.426, 9.336, 20.07], [6.909, 5.88, 18.148], [3.151, 2.272, 20.032], [4.269, 7.578, 19.629], [3.256, 7.603, 23.294], [5.923, 9.358, 22.193], [4.44, 11.081, 19.624], [8.392, 5.837, 19.726], [0.428, 7.693, 18.048], [1.774, 9.395, 18.517], [2.167, 1.474, 15.047], [8.493, 2.188, 19.298], [4.386, 7.585, 15.695], [1.085, 3.657, 15.496], [4.907, 11.177, 15.703], [8.162, 7.553, 17.926], [9.655, 7.909, 15.477], [0.514, 4.072, 18.058], [7.519, 5.126, 9.876], [4.477, 4.258, 15.695], [2.136, 7.983, 12.506], [-0.272, 4.978, 13.957], [2.93, 7.806, 18.019], [8.073, 4.281, 15.122]]}, "run_times": ["melt and quench of 2 cells with the learned potential PET-MAD, 64 runs (158 atoms): 2,030 to 7,822 s each on 4 vCPUs (AMD EPYC, Intel Xeon).", "r²SCAN relaxation, 126 runs (158 atoms): 132 to 1,208 s each on 16 vCPUs (AMD EPYC, Intel Xeon).", "HSE06 single point, 4 runs (158 atoms): 403 to 913 s each on 16 vCPUs (AMD EPYC, Intel Xeon)."]}